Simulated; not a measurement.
{"step": "Al(CH3)3* → Al(CH3)2* + CH3*", "covered_by": "CH2CHCH2*, 3 in the cell, or 3.2 a nm²", "face": "NiAl(110)", "about": "Part of a network of reactions for the thermal atomic layer deposition of NiAl on itself. The slab was cut from the crystal at rev-vdW-DF2's lattice (a = 2.881 Å), and is 6.2 Å thick, with its lowest 50% of atoms held and Al and Ni outermost. In rev-vdW-DF2 it had the lowest surface energy of 8 endings of 5 low-index faces that aren't polar, each in its smallest cell, at chemical potentials midway between those of the film's equilibria with its two neighbouring solids. In rev-vdW-DF2's tests of this slab with Cl, CO and an adatom, a finer k-mesh than the energies' moved an energy of adsorption by up to 0.02 eV (1.2%), a wider cell (where the site was the same) by 0.01 eV (1.1%), and more held layers by 0.04 eV (2.9%), where the percentages are of those energies' mean size.", "method": "Plane-wave PAW DFT in our DFT code. rev-vdW-DF2 made the structures and vibrations, from starts that learned potentials proposed, and r²SCAN+rVV10, optB88-vdW and RPBE are single points on those structures. optB88-vdW is close kin to rev-vdW-DF2, so their agreement shows little. RPBE has no dispersion, so it binds large fragments too weakly, to the slab and to each other. A star marks what is adsorbed. Energies are electronic, with no zero-point energy unless they say so. PET-MAD ran with D3 dispersion. The slab is Al32Ni32, with its lowest 32 atoms held, in a cell of 0.94 nm² by 25 Å, with a dipole correction. Its k-mesh is 2×2 shifted for structures and 3×3 for energies, which are extrapolated from a Gaussian smearing of 0.2 eV. Each energy had a search for lower electronic states. rev-vdW-DF2's also tested for a magnet, and the other methods have spin only where it found one. In a bond or a structure the slab's atoms are marked (s) and the layer's (l), and z is from the slab's highest atom under the layer alone. Atoms count as bonded within 1.22 times the sum of their covalent radii plus 0.1 Å, and hollows of different stacking aren't told apart. Wavenumbers are with the slab held still, so by the reduced mass the stretch of a bond to one of its atoms is too low, by up to about half where that atom is much the lighter. The layer is held still too, so the stretch of a heavy atom's bond to one of its light atoms can be several times too low. The layer's copies are spectators, and whatever the equation names is added to them. Every structure has that same count, which stay whole on the slab but are arranged anew, and its energy is taken against the layer alone, as its own search arranged it, which needn't be the lowest way. What is added can squeeze the spectators into the rest of a small cell, which can cost more than on a wide face at this coverage. Only a metal atom that is added, bare or in a complex, may bond to spectators, and not if one of its ligands is their like. Any other bond to one counts as another species, and so as another step. Whether such a layer would form, or last at a process's temperature, isn't tested here. Each reactant and product is at its lowest found, in a cell of its own with the whole layer. But Al(CH3)3* was sought by landing the free molecule, so a lower form may lie behind a barrier. A path may pass through such a form, and the values still count from the given one.", "the_layer_alone_in_rev-vdW-DF2": {"copies_by_their_bonds": {"C to 1 Ni (×3)": 2, "C to 1 Al; C to 1 Ni (×2)": 1}}, "search": "The learned potential PET-MAD began 18 scans and 40 guesses with the bonds half made, tried tops in 64 further arrangements of the spectators, and refined the lowest. DFT tried 3 of its lowest paths, and a lower one may exist. Moves between sites, of the spectators too, are taken to be faster than the step.", "known_errors": ["Against 15 barriers of small molecules on Ru, Rh, Ir and NiAl, derived from measurements (three are those of functionals that match molecular beams, one of them RPBE), the mean absolute error was 0.41 eV (46% of the mean size) in rev-vdW-DF2, 0.50 (55%) in r²SCAN+rVV10, 0.35 (39%) in optB88-vdW and 0.16 (18%) in RPBE. On average rev-vdW-DF2 put the 7 from the gas 0.56 eV (77%) too low, the 5 splittings on the surface 0.29 eV (31%) too low and the 3 recombinations 0.28 eV (22%) too high. In rev-vdW-DF2, 29 differences between them of over 0.2 eV (0.87 on average) were 58% off, and 86% had the right sign. So rev-vdW-DF2 missed our pass mark (0.2 eV and 25%, with differences under 50% off and 85% right in sign). RPBE met it. Trends between faces are barely tested. No measured case had a halogen, a precursor or a large ligand, or was on Mo or a silicide.", "In all 26 whole reactions that were checked against tabulated enthalpies (of metal halides, carbonyls and RuO₄), all four methods put the way from the gaseous precursor to the film too far uphill, by a mean 1.6 to 1.9 eV a molecule (47% to 57% of the mean size). Their spread doesn't show this error, and how it's shared among the steps is unknown.", "That check is of clean faces. Among spectators only two values were checked, water's binding among O on Ru and CO's barrier to burning among O on Rh (with 0.44 of a layer, against the measured 0.5), and the mean absolute error was 0.18 eV (20% of the mean size) in rev-vdW-DF2, 0.33 (37%) in r²SCAN+rVV10, 0.18 (21%) in optB88-vdW and 0.27 (30%) in RPBE. These are too few for a pass.", "A lower arrangement may exist. A fragment that is no step's reactant has seldom had such a start.", "Of 161 random states and tops on covered faces, a search twice as long from another seed found one lower by over 0.1 eV for 29 (18%), by 1.12 eV at most, and only a higher one for 25. It found one for 1 of the 2 that had none.", "In 14 random cases with no spin in the narrower cells, VASP's r²SCAN+rVV10 gave the saddles' heights over their two ends within 0.008 eV of this program's on average (1.0% of their mean size), and 0.04 eV at worst."], "outcome": "The top is a saddle that was converged on DFT's forces, with a negative curvature along its mode. DFT relaxations from its two sides gave the structures before and after it. Those could stop at 0.05 eV/Å, so either may be a shelf and no true minimum.", "top_above_the_reactants_eV": {"covered": {"rev-vdW-DF2": 0.31, "r²SCAN+rVV10": 0.25, "optB88-vdW": 0.37, "RPBE": 0.54, "range": "0.29 eV, 79% of their mean size (0.12 eV without RPBE)"}, "clean": {"rev-vdW-DF2": 0.13, "r²SCAN+rVV10": 0.06, "optB88-vdW": 0.21, "RPBE": 0.19}}, "top_above_the_free_molecule_eV": {"covered": {"rev-vdW-DF2": -0.31, "r²SCAN+rVV10": -0.57, "optB88-vdW": -0.31, "RPBE": 1.45, "range": "2.02 eV, 306% of their mean size (0.26 eV without RPBE)", "signs": "differ, but only by RPBE's"}, "clean": {"rev-vdW-DF2": -0.78, "r²SCAN+rVV10": -1.02, "optB88-vdW": -0.73, "RPBE": 0.24}}, "top_above_the_products_eV": {"covered": {"rev-vdW-DF2": 0.53, "r²SCAN+rVV10": 0.54, "optB88-vdW": 0.54, "RPBE": 0.79, "range": "0.26 eV, 43% of their mean size (0.01 eV without RPBE)"}, "clean": {"rev-vdW-DF2": 0.24, "r²SCAN+rVV10": 0.33, "optB88-vdW": 0.2, "RPBE": 0.27}}, "reaction_energy_eV": {"covered": {"rev-vdW-DF2": -0.22, "r²SCAN+rVV10": -0.28, "optB88-vdW": -0.16, "RPBE": -0.25, "range": "0.12 eV, 53% of their mean size (0.12 eV without RPBE)", "signs": "agree"}, "clean": {"rev-vdW-DF2": -0.11, "r²SCAN+rVV10": -0.26, "optB88-vdW": 0.0, "RPBE": -0.08}}, "rise_of_the_top_from_the_clean_face_eV": {"rev-vdW-DF2": 0.48, "r²SCAN+rVV10": 0.45, "optB88-vdW": 0.42, "RPBE": 1.21, "range": "0.79 eV, 123% of their mean size (0.06 eV without RPBE)", "signs": "agree"}, "entrance": "PET-MAD pressed the molecule through the layer onto the slab and lifted it off in several ways, and DFT relaxed only the highest point of the lowest one or two, with the height of its centre held and springs that keep its bonds from stretching far, which can raise it. A point whose layer then moved by over 0.8 Å is passed over, so the easiest way in may be lower. It lay 4.5 Å from the slab, and at -0.24 eV against the free molecule in rev-vdW-DF2. So no clear barrier over the gas was seen, but the potential may hide one further in.", "rates": {"about": "By transition-state theory, at kT/h over the highest in free energy of the top and the two sides, with no tunnelling, diffusion or count of equivalent paths. Where two fragments meet, a constant is per site, and is to be multiplied by both coverages. The adsorbate's atoms vibrate harmonically on a rigid slab, with imaginary modes and those under 50 cm⁻¹ raised to that, which understates the entropy of what is loosely bound. They leave out the layer's own vibrations and the entropy of its arrangements.", "°C": [200, 300, 400], "forward": {"rev-vdW-DF2_zero_point_change_to_the_top_eV": 0.03, "rev-vdW-DF2_prefactor_over_the_top_at_300_°C_per_s": "2.7e+11", "log10_rate_constant_per_s": {"rev-vdW-DF2": [7.9, 8.5, 8.9], "r²SCAN+rVV10": [8.5, 8.9, 9.3], "optB88-vdW": [7.2, 7.9, 8.4], "RPBE": [5.4, 6.4, 7.1], "range": [3.1, 2.5, 2.2], "range_without_RPBE": [1.3, 1.0, 0.9]}}, "backward": {"rev-vdW-DF2_zero_point_change_to_the_top_eV": 0.06, "rev-vdW-DF2_prefactor_over_the_top_at_300_°C_per_s": "7.8e+11", "log10_rate_constant_per_s": {"rev-vdW-DF2": [5.7, 6.7, 7.5], "r²SCAN+rVV10": [5.5, 6.6, 7.4], "optB88-vdW": [5.6, 6.6, 7.4], "RPBE": [2.9, 4.4, 5.5], "range": [2.8, 2.3, 2.0], "range_without_RPBE": [0.2, 0.1, 0.1]}}, "from_the_gas": {"about": "Of an ideal gas that is trapped at every collision, and then either leaves or takes this step, on 15 sites a nm². It assumes a free way to where the path begins, which may be a ready hole in the layer, so the real chance may be orders of magnitude lower.", "collisions_per_site_and_s_at_10_Pa": [9500.0, 8600.0, 8000.0], "log10_chance_per_collision_if_the_way_in_is_free": {"rev-vdW-DF2": [-4.8, -5.2, -5.4], "r²SCAN+rVV10": [-2.0, -2.8, -3.4], "optB88-vdW": [-4.8, -5.2, -5.4], "RPBE": [-23.5, -20.6, -18.5], "range": [21.5, 17.8, 15.1], "range_without_RPBE": [2.8, 2.4, 2.0]}}}, "in_rev-vdW-DF2": {"apart": {"Al(CH3)3*": "Al to 1 Ni", "Al(CH3)2*": "Al to 2 Al and 2 Ni", "CH3*": "C to 1 Al and 2 Ni"}, "along_the_path": {"before": {"eV_against_the_top_on_the_structures_mesh": -0.18, "parting_Al1–C2_Å": 2.21, "bonded": "Al to 2 Al and 2 Ni; C to 1 Ni"}, "top": {"eV_against_the_top_on_the_structures_mesh": 0.0, "parting_Al1–C2_Å": 2.87, "bonded": "Al to 1 Ni; C to 1 Ni"}, "after": {"eV_against_the_top_on_the_structures_mesh": -0.11, "parting_Al1–C2_Å": 3.48, "bonded": "Al to 1 Al and 2 Ni; C to 1 Ni; Al to a spectator's C"}}, "at_the_top": {"bonds_to_the_slab_Å": {"Al1–Ni(s)": [2.34], "C2–Ni(s)": [2.03]}, "own_bonds_Å": {"Al1–C6": 2.01, "Al1–C10": 2.0}, "bader_charge_e": 0.21, "bader_charges_e": {"Al1": 2.06, "C2": -0.27, "C6": -0.68, "C10": -0.68}, "work_function_eV": {"the_layer_alone": 3.77, "with_it": 3.94}, "wavenumbers_cm-1": "59 85 139 163 170 195 218 225 238 246 263 314 400 550 551 595 609 629 633 642 706 1160 1163 1173 1398 1404 1408 1413 1420 1459 2910 2915 2918 2970 2975 2994 3010 3017 3039", "to_the_nearest_spectators_Å": ["H5–H(l) 1.95", "H4–H(l) 2.06", "Al1–C(l) 2.87"], "structure_Å": "Al1 0.00 0.00 2.08; C2 -1.87 -2.18 1.97; H3 -2.82 -2.59 2.33; H4 -1.08 -2.78 2.44; H5 -1.84 -1.19 2.47; C6 -1.18 1.02 3.34; H7 -2.04 1.56 2.92; H8 -0.58 1.75 3.91; H9 -1.58 0.31 4.09; C10 1.17 -1.06 3.32; H11 2.01 -1.64 2.90; H12 1.59 -0.38 4.08; H13 0.52 -1.76 3.87; Ni(s) 0.05 0.08 -0.26; Ni(s) -1.65 -2.16 -0.05; H(l) -3.46 -0.14 2.19; H(l) -1.06 -4.83 2.65; C(l) 1.78 2.25 2.21"}}, "notes": ["Al(CH3)3* is bound differently on the clean face (Al to 2 Al and 2 Ni; C to 1 Al), so the two faces' values are of unlike states.", "In RPBE the reactant lies above the free molecule at this structure, so barriers and rates from that state mean little there."], "doubts": ["Some of these results are doubtful; see the notes after them."], "notes_on_the_results": {"doubts": ["On a rigid slab the saddle has no imaginary mode, so its lowest one is left out of the rates."]}, "run_times": ["a search for a fragment's layers with the learned potential PET-MAD (144 atoms): 3,710 s on 16 vCPUs (Intel Xeon).", "anneals by molecular dynamics, and relaxations with a learned potential, and not DFT (88 atoms): 107 s on one shared H100.", "relaxations with a learned potential, and not DFT (88 atoms): 1 s on one shared H100.", "rev-vdW-DF2 relaxation of a slab in our DFT code, 5 runs (88 atoms): 62 to 156 s each on 16 vCPUs (AMD EPYC).", "rev-vdW-DF2 single point on a slab in our DFT code, with a search for lower electronic states, 3 runs (88 to 101 atoms): 23 to 329 s each on 16 vCPUs (AMD EPYC).", "a search for a fragment's poses with the learned potential PET-MAD (77 atoms): 284 s on 16 vCPUs (AMD EPYC).", "a search for a step's saddles with the learned potential PET-MAD, 2 runs (77 to 101 atoms): 509 to 1,976 s each on 16 vCPUs (AMD EPYC, Intel Xeon).", "a search for a fragment's poses among spectators with the learned potential PET-MAD (101 atoms): 872 s on 16 vCPUs (AMD EPYC).", "rev-vdW-DF2 search for a saddle and its ends in our DFT code, with the learned potential PET-MAD choosing the steps (101 atoms): 603 s on 16 vCPUs (AMD EPYC).", "r²SCAN+rVV10 single point on a slab in our DFT code, with a search for lower electronic states, 2 runs (88 to 101 atoms): 131 to 141 s each on 16 vCPUs (AMD EPYC).", "optB88-vdW single point on a slab in our DFT code, with a search for lower electronic states, 2 runs (88 to 101 atoms): 37 to 42 s each on 16 vCPUs (AMD EPYC).", "RPBE single point on a slab in our DFT code, with a search for lower electronic states, 2 runs (88 to 101 atoms): 33 to 47 s each on 16 vCPUs (AMD EPYC, Intel Xeon).", "rev-vdW-DF2 force constants of an adsorbate by finite differences in our DFT code, 3 runs (101 atoms): 271 to 780 s each on 16 vCPUs (AMD EPYC, Intel Xeon)."]}